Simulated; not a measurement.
{"formula": "TiTaSbO6", "space_group": "P-1", "property": "relaxed structure and formation energy", "method": {"name": "r²SCAN", "program": "dft", "known_error": "On oxides and halides in our tests, it missed measured formation enthalpies by 0.07 eV per atom and volumes by 1% on average. Its competing phases and elements may have used any of our builds. Put on one zero, their energies agreed within 0.13 meV per atom in nine of ten, but about one magnetic run in fifty ended in another state."}, "notes": ["A learned potential took the relaxation's first steps, and DFT finished it. No distortion of lower symmetry was looked for, except any that an order of spins or orbitals brings, so the crystal may be unstable against one.", "The values with spin–orbit coupling rest on a further run, with no atom moved. All the others leave it out.", "The hull is built from a list of measured and predicted phases of these elements, in the same method. Most of those were relaxed by a learned potential and then loosely by DFT, which in a few left the potential's cell as it was.", "In our tests the cohesive energies of 22 transition metals missed by 0.4 eV per atom on average, and a compound carries its elements' errors in proportion.", "A label such as O1 counts that element's sites, in the structure's order.", "Our list of phases has no other structure of this formula, so none was compared.", "The relaxed crystal is itself among the listed phases, one from the Materials Project.", "The gap in r²SCAN is typically 20 to 30% too narrow, by our tests."], "structure": {"cell": {"a": 4.837, "b": 5.507, "c": 8.65, "alpha": 91.55, "beta": 106.26, "gamma": 90.38}, "sites": [["Ti", "2i", 0.0643, 0.3274, 0.1528], ["Ta", "2i", 0.4138, 0.1752, 0.8482], ["Sb", "2i", 0.2981, 0.7424, 0.4991], ["O", "2i", 0.0945, 0.9244, 0.7772], ["O", "2i", 0.1741, 0.4311, 0.7743], ["O", "2i", 0.2214, 0.6527, 0.0606], ["O", "2i", 0.3424, 0.1514, 0.063], ["O", "2i", 0.3502, 0.4161, 0.3625], ["O", "2i", 0.4863, 0.0865, 0.6365]], "relaxed_in": "r²SCAN", "before_relaxation": {"source": "a calculated one from the Materials Project", "space_group": "P-1", "cell": {"a": 4.899, "b": 5.563, "c": 8.696, "alpha": 91.31, "beta": 106.29, "gamma": 90.38}, "sites": [["Ti", "2i", 0.062, 0.3248, 0.1533], ["Ta", "2i", 0.4146, 0.1781, 0.849], ["Sb", "2i", 0.3007, 0.7426, 0.4999], ["O", "2i", 0.0922, 0.9295, 0.7775], ["O", "2i", 0.1791, 0.4365, 0.7745], ["O", "2i", 0.2197, 0.6553, 0.0609], ["O", "2i", 0.3444, 0.153, 0.0632], ["O", "2i", 0.3454, 0.416, 0.363], ["O", "2i", 0.4817, 0.0865, 0.6361]]}}, "values": {"formation_energy_eV_per_atom": -2.716, "energy_above_hull_meV_per_atom": 8, "cohesive_energy_eV_per_atom": 6.3, "band_gap_eV": 2.8, "gap_is_direct": false, "least_direct_gap_eV": 2.85, "density_g_per_cm3": 6.71, "volume_Å3_per_atom": 12.28, "magnetic_order": "none", "formation_energy_with_spin_orbit_eV_per_atom": -2.71, "band_gap_with_spin_orbit_eV": 2.79, "least_direct_gap_with_spin_orbit_eV": 2.85, "dimensions_of_bonding": 3, "is_polar": false, "nearest_neighbours_Å": {"Ti–O": 1.78, "Ta–O": 1.84, "Sb–O": 2.01}, "neighbours": {"Ti": "6 O at 1.78 to 2.20 Å [TiO₆ octahedron, uneven bonds, angles 79 to 99°]", "Ta": "6 O at 1.84 to 2.19 Å [TaO₆ octahedron, uneven bonds, angles 79 to 101°]", "Sb": "4 O at 2.01 to 2.25 Å [SbO₄, all to one side, with angles of 73 to 150°; 2 more O at 2.92 to 2.99 Å]", "O1 and O2": "1 Ti at 1.78 to 1.97 Å and 1 Ta at 1.84 to 2.02 Å (Ti–O–Ta 141 to 142°)", "O3": "1 Ta at 1.95 Å and 2 Ti at 1.98 and 2.20 Å", "O4": "1 Ti at 1.98 Å and 2 Ta at 1.99 and 2.19 Å", "O5": "1 Ti at 1.99 Å and 2 Sb at 2.01 and 2.18 Å", "O6": "1 Ta at 2.01 Å and 2 Sb at 2.02 and 2.25 Å"}, "shortest_distances_of_other_pairs_Å": {"Ti–Ti": 3.22, "Ta–Ta": 3.22, "Sb–Sb": 3.32, "Ti–Ta": 3.57, "Ti–Sb": 3.63, "Ta–Sb": 3.69}, "lowest_mixture_of_other_formulas": [{"formula": "TaSbO4", "space_group": "Pnna", "share_of_atoms": 0.667, "formation_energy_eV_per_atom": -2.422, "structure_is_from": "the Materials Project"}, {"formula": "TiO2", "space_group": "I4_1/amd", "share_of_atoms": 0.333, "formation_energy_eV_per_atom": -3.326, "structure_is_from": "the Materials Project"}], "energy_above_that_mixture_meV_per_atom": 8}, "notes_on_the_results": {"notes": ["Through its 6 O, Ti shares an edge with 1 Ti, and corners with 6 Ta and 2 Sb. Through its 6 O, Ta shares an edge with 1 Ta, and corners with 6 Ti and 2 Sb. Through its 4 O, Sb shares edges with 2 Sb, and corners with 2 Ti and 2 Ta.", "The formation energy is relative to ω-Ti (lower in r²SCAN than its usual form), bcc Ta, rhombohedral Sb and O₂ molecules.", "The TiO₂ in the mixture lies 14 meV per atom below its usual form, which is in space group P4_2/mnm (COD 9001681).", "No moments survive from a start with parallel spins.", "The band gap is indirect, from the zone-boundary point k = (0, 0, 0.5) to a point near k = (0.29, 0.29, −0.24). The least direct gap lies at the zone-boundary point k = (0, 0, 0.5). Here k is in the reciprocal axes of the conventional cell."]}, "run_times": {"relaxation_and_ground_state": ["The learned potential PET-MAD, first guess at the structure, which DFT may not use (18 atoms): 13 s on 4 vCPUs (Intel Xeon).", "r²SCAN single point, 3 runs (18 atoms): from 12 s (30 k-points) to 43 s (192 k-points) on 4 vCPUs, summing to 71 s.", "r²SCAN relaxation (18 atoms, 48 k-points, 8 steps): 68 s on 4 vCPUs (AMD EPYC 7R13).", "r²SCAN single point with band energies (18 atoms, 48 k-points, bands at 146 k-points): 8 s on 16 vCPUs (AMD EPYC).", "r²SCAN single point with band energies (18 atoms, 48 k-points, bands at 22 k-points): 19 s on 4 vCPUs (AMD EPYC).", "r²SCAN+SOC single point with band energies (18 atoms, 30 k-points, bands at 15 k-points): 12 s on 16 vCPUs (AMD EPYC).", "Together these used 17 vCPU-minutes."]}}